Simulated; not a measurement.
{"formula": "Cs2CuF8", "space_group": "C2/m", "property": "effective masses", "method": {"name": "r²SCAN without spin–orbit coupling or phonons, as the bare bands' conductivity masses, averaged over each edge's carriers at 300 K", "program": "The DFT code and BoltzTraP2 26.3.1"}, "notes": ["A carrier's mass is the harmonic mean over directions.", "The distance to the next band is the least at one k-point, among the states within 0.1 eV of the edge.", "A density-of-states mass is that of one band with both spins which would hold as many carriers.", "The moments are held in their order, which a real crystal may have lost at 300 K. Another order, even of nearly the same energy, can halve or double a heavy mass.", "Values are capped at 50 mₑ. A heavier mass is only rough, and the interpolation's noise can make it far too light.", "Coordinates of k are in the reciprocal axes of the conventional cell.", "The remaining notes are on the crystal's structure and ground state.", "r²SCAN can choose the wrong magnetic order, or give one to a crystal that really has none."], "caution": "Some of these results are doubtful; see the notes after them.", "structure": {"cell": {"a": 11.308, "b": 6.026, "c": 7.267, "beta": 125.46}, "sites": [["Cs", "4i", 0.2361, 0, 0.7177], ["Cu", "2a", 0, 0, 0], ["F", "4i", 0.1966, 0, 0.2645], ["F", "4i", 0.4938, 0, 0.3982], ["F", "8j", 0.0431, 0.2083, 0.8745]], "relaxed_in": "r²SCAN", "starting_structure": "a calculated one from the Alexandria database"}, "values": {"electron_mass_mₑ": 3.7, "electron_masses_by_direction_mₑ": {"along b": 2.1, "along c": 3.1, "normal to the bc plane": "over 50"}, "electron_density_of_states_mass_mₑ": 4.7, "effective_density_of_conduction_states_at_300_K_per_cm3": 2.5e+20, "conduction_bottom_at": "zone-boundary point k = (0.5, 0.5, 0)", "distance_to_the_next_conduction_band_of_its_spin_eV": 2.13, "distance_to_the_conduction_bottom_of_the_other_spin_eV": 0.52, "hole_mass_mₑ": 28, "hole_masses_by_direction_mₑ": {"along b": 22, "at 17° from [101]": 24, "at 13° from [10−1]": "over 50"}, "hole_density_of_states_mass_mₑ": 15, "effective_density_of_valence_states_at_300_K_per_cm3": 1.5e+21, "valence_top_at": "near k = (1, 0.47, −0.5)", "distance_to_the_next_valence_band_of_its_spin_eV": 0.64, "distance_to_the_valence_top_of_the_other_spin_eV": 0.52}, "ground_state": {"method": "r²SCAN", "program": "dft", "energy_above_hull_meV_per_atom": 27, "magnetic_order": "ferromagnetic", "kind_of_order_is_decided_in_this_method": false}, "notes_on_the_results": {"notes": ["Electrons, whose edge lies at the zone-boundary point k = (0.5, 0.5, 0): 2.08 mₑ along b, 3.09 along c and 6000 normal to the bc plane, with a harmonic mean of 3.73. Their density-of-states mass, that of one band with both spins which would hold as many carriers as all their valleys do, is 4.68 mₑ. At the edge's own wavevector, the next band of its spin lies 2.28 eV higher. Among the states within 0.1 eV of the edge, that vertical distance falls to about 2.13 eV. The other spin's edge lies about 0.52 eV higher.", "The valence band comes within 0.02 eV of its top at the zone-boundary point k = (0.5, 0.5, 0) too.", "Holes, whose edge lies at a point near k = (1, 0.47, −0.5): 22.1 mₑ along b, 23.7 at 17° from [101] and 54 at 13° from [10−1], with a harmonic mean of 28.3. Their band comes within 0.02 eV of that edge at the zone-boundary point k = (0.5, 0.5, 0), where the gap counts as direct. Their density-of-states mass, that of one band with both spins which would hold as many carriers as all their valleys do, is 15.3 mₑ. At the edge's own wavevector, the next band of its spin lies 0.77 eV lower. Among the states within 0.1 eV of the edge, that vertical distance falls to about 0.64 eV. The other spin's edge lies about 0.52 eV lower.", "The gap of these bands, 0.34 eV, is well under HSE06's, 2.09, but HSE06 can overstate the gaps of such compounds, so either may be the nearer.", "The real crystal may be a metal, without these band edges.", "The remaining notes are on the crystal's structure and ground state.", "The magnetic order is undecided, since the lowest states are too close to rank with confidence.", "The gap depends on the order: in r²SCAN and on the same k-points, another state, with opposed spins and no net moment, has a gap that is 0.09 eV wider.", "Without a U, the gap in r²SCAN of a compound with moments on an open d shell can be several times too narrow."], "on_the_method": {"known_error": "We have no test on magnets or on bands as narrow as its electrons' and holes', whose masses depend strongly on the functional, and whose real carriers often hop as small polarons."}}, "run_times": {"this_property": ["r²SCAN single point with band energies, 5 runs (11 atoms, 192 k-points, spin-polarised): from 7 s (bands at 1 k-point) to 64 s (bands at 320 k-points) on 16 vCPUs, summing to 2.6 min.", "BoltzTraP2, band interpolation and Boltzmann transport (11 atoms, 2 bands, 283 irreducible k-points): 3 s on 4 vCPUs (AMD EPYC).", "Together these used 42 vCPU-minutes."]}}